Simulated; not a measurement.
{"material": "amorphous Sb₃₆Te₄₂Se₂₂", "nominal_atomic_percent": {"Sb": 36.0, "Se": 22.0, "Te": 42.0}, "how_its_cells_were_made": "A learned potential (a NEP) cooled 6 melts of about 100 atoms (starting temperature 1200 K) at 0.7 to 6.3 K/ps, under 0.3 GPa, and another, PET-MAD, annealed them. VASP, in r²SCAN+rVV10 without spin, then relaxed each glass's atoms and volume at 0 K. The melts were cooled under a load, which was chosen to bring six trial glasses near their measured densities. So fast a quench leaves more disorder than a real glass has, and the composition may really crystallise or unmix.", "remarks": ["Some of these results are doubtful; see the notes after them."], "cell": "Number 5 of 5. One cell's values scatter about the glass's.", "atoms_in_the_cell": {"Sb": 36, "Se": 22, "Te": 42}, "structure": {"method": "A learned potential's quench, last relaxed in r²SCAN+rVV10 by our DFT code.", "cubic_cell_side_angstrom": 15.129, "positions_angstrom": {"Sb": [[8.68, 8.84, 10.14], [5.1, 10.56, 5.96], [11.47, 13.24, 0.95], [0.92, 10.83, 4.35], [7.94, 0.23, 1.51], [1.32, 11.8, 14.51], [8.25, 1.61, 5.06], [1.19, 7.48, 9.92], [2.02, 0.18, 1.25], [5.24, 12.86, 14.39], [13.76, 3.67, 12.48], [7.07, 15.12, 9.72], [6.31, 5.39, 4.79], [14.87, 3.68, 6.48], [5.89, 14.49, 5.63], [3.83, 2.86, 6.65], [2.35, 12.36, 8.45], [9.96, 4.27, 11.41], [5.68, 3.59, 11.68], [3.37, 7.37, 6.95], [13.02, 6.41, 3.16], [12.09, 7.64, 11.89], [4.04, 7.18, 13.33], [2.87, 5.22, 1.16], [9.43, 7.36, 4.54], [12.94, 10.43, 6.79], [9.24, 9.87, 1.11], [10.79, 3.6, 6.85], [9.17, 11.86, 4.59], [12.64, 14.9, 12.24], [14.01, 2.53, 2.78], [3.95, 0.72, 12.15], [10.86, 13.54, 8.43], [6.82, 5.77, 8.76], [9.87, 11.83, 12.29], [0.07, 6.72, 14.0]], "Se": [[6.55, 3.57, 6.61], [9.51, 3.83, 4.59], [0.82, 7.1, 7.34], [9.66, 8.72, 12.58], [13.31, 8.51, 14.13], [0.43, 14.26, 14.65], [14.56, 9.39, 10.05], [11.46, 5.52, 13.25], [13.93, 9.3, 4.67], [2.86, 4.85, 13.69], [6.39, 7.62, 10.6], [1.77, 8.49, 13.16], [11.27, 10.97, 2.3], [1.31, 1.75, 5.83], [6.59, 7.37, 6.69], [11.8, 6.24, 5.48], [6.51, 0.12, 12.28], [15.08, 4.62, 3.96], [0.78, 6.83, 1.37], [9.59, 1.23, 7.34], [3.38, 8.86, 4.81], [0.64, 10.98, 7.02]], "Te": [[12.0, 12.94, 5.8], [7.13, 11.37, 11.24], [13.51, 13.24, 9.6], [14.52, 12.96, 3.08], [10.18, 0.27, 3.2], [3.4, 12.07, 1.25], [0.61, 1.54, 11.89], [7.7, 2.74, 9.8], [12.08, 4.23, 1.66], [14.73, 10.76, 1.44], [6.1, 10.23, 13.56], [4.71, 7.43, 0.92], [10.32, 7.25, 1.83], [7.33, 5.7, 12.78], [4.31, 1.11, 14.95], [9.34, 1.88, 13.73], [7.65, 12.52, 6.96], [12.06, 1.61, 14.53], [6.25, 2.74, 2.8], [4.1, 1.55, 4.07], [3.44, 13.05, 12.2], [10.1, 6.33, 9.31], [3.53, 12.89, 5.42], [12.81, 1.87, 5.99], [1.04, 11.22, 10.83], [12.13, 2.56, 10.43], [7.99, 3.97, 14.97], [6.55, 13.4, 2.99], [1.02, 1.91, 9.22], [8.81, 12.96, 15.12], [9.95, 14.56, 11.38], [14.3, 5.51, 10.23], [4.1, 4.93, 9.75], [0.14, 14.67, 7.97], [3.44, 5.24, 4.88], [10.13, 9.59, 6.18], [4.55, 0.3, 8.53], [4.2, 10.06, 8.59], [0.66, 2.63, 0.55], [11.12, 10.98, 9.81], [12.72, 12.3, 13.62], [7.46, 9.67, 3.33]]}}, "density": {"method": "The volume that VASP's r²SCAN+rVV10 gave after the learned potential's quench.", "known_error": "It was about 4% under the measured density in 32 chalcogenide glasses and films.", "g_per_cm3": 5.5}, "thermal_conductivity": {"method": "Calculated by the harmonic theory of Allen and Feldman, in r²SCAN+rVV10 without spin, by our plane-wave PAW DFT code. That relaxed the cell's atoms again at its volume, to 0.003 eV/Å, and found its force constants by perturbation theory, at 300 eV and Γ. They were interpolated to 4×4×4 wavevectors, with the long-ranged forces of the Born charges. A mode's diffusivity sums its couplings to the others by the heat flux, and we gave that sum's delta function a Gaussian's standard deviation of 0.29 meV, which is four spacings of the lower half of the modes. The modes have Bose–Einstein statistics, and the structure is frozen at every temperature. Anharmonicity, the long free paths of sound waves, any electrons' heat and a film's interfaces are left out.", "known_error": "It usually reads low, and it failed its check on changes. For about 35 chalcogenide glasses and films at room temperature, it gave a median of about 0.75 of the measured value, and 0.6 to 1.15 for eight in ten. Most bulk selenides read about 0.7, as did Ge₂Sb₂Te₅, the best-measured film, while one laboratory's films and two Te-rich glasses mostly read high. It followed the changes among bulk Ge–Ga–Se glasses, but among like tellurides it did worse than assuming none. Other temperatures are unchecked, and many such glasses soften or crystallise below 600 K.", "cautions": ["Some of these results are doubtful; see the notes after them."], "at_300_k_w_per_m_k": 0.146, "along_x_y_and_z_at_300_k_w_per_m_k": [0.155, 0.154, 0.129], "by_temperature_w_per_m_k": {"100 K": 0.135, "150 K": 0.142, "200 K": 0.144, "250 K": 0.145, "300 K": 0.146, "400 K": 0.147, "500 K": 0.147, "600 K": 0.147}, "notes_on_the_results": {"cautions": ["In this cell, some interpolated modes away from Γ are imaginary, and are left out."]}}, "dielectric_response": {"method": "Perturbation theory in r²SCAN+rVV10 by our DFT code, on one shifted k-point, with the ions' part from the harmonic modes at Γ. One soft mode can dominate that part in a cell.", "known_error": "These weren't checked against measurements, and defect levels in a quenched cell's gap can inflate them. In 99 chalcogenide cells the electronic constant was a median 6% above that of a method in VASP, and the static one 9%. In this cell, the program warned that the k-points may be too few for this response.", "electronic_dielectric_constant": 14.8, "static_dielectric_constant": 43.6, "mean_born_charges_e": {"Sb": 3.52, "Se": -2.47, "Te": -1.72}}, "notes_on_the_results": {"remarks": ["1 of the 6 melts showed Bragg peaks at first, and ended amorphous only when cooled again, faster.", "1 of the 6 melts ended with crystallites or stacked layers, and is left out."]}, "run_times": ["r²SCAN+rVV10 relaxation, perturbation theory with a field and Allen–Feldman sums in our DFT code (100 atoms): 3,501 s on 16 vCPUs (AMD EPYC)."]}